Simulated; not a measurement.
{"formula": "C6H12N4OS", "space_group": "P-1", "property": "orbital make-up of the electronic states", "method": {"name": "r²SCAN+rVV10, with Löwdin's projections of the states", "program": "our DFT code", "known_error": "In our tests on 61 crystals, our DFT code and VASP agreed within 0.05 eV on a centre and 1 point on a share nine times in ten, but another choice of orbitals often changes a share by 10 to 60% of itself, and typically moves a centre by 0.1 eV, or by 0.3 for an early metal's d and 0.7 for a metal's p."}, "notes": ["Our DFT code projects the states on free atoms' orbitals, made orthogonal by Löwdin's method, and our own script averages over energy, so counts and shares are approximate.", "A shell's centre is the mean energy of the middle 80% of its filled states, over all its element's atoms, and its marks are the means around their 10% and 90% points. Its count includes its share of the bonds, so a formally empty shell has one too.", "What a shell has below the lowest energy that is counted, as in the 2s bands of N, O and F, is left out, so its count can be short.", "Energies are from the valence-band top, and states are counted down to −12 eV. A shell may have gaps between its marks, so its centre is a mean and needn't be a level. Weight in a distant band can pull a mark far out, and the centre too.", "The shares of the highest filled and the lowest empty state are means over any states that are degenerate with them. Those within 0.3 eV can differ, since a flatter band nearby can outweigh that state.", "The rest of the states lies in shells that aren't named, such as most elements' outer s, or in no orbital, as between the atoms.", "The remaining notes are on the crystal's structure and ground state.", "In a crystal of molecules, the gap in r²SCAN+rVV10 was typically 35 to 45% narrower than by G₀W₀ in our tests."], "values": {"filled_shells": {"C 2p": {"electrons_per_atom": 2.7, "centre_eV": -5.35, "lower_mark_eV": -8.4, "upper_mark_eV": -2.4}, "H 1s": {"electrons_per_atom": 0.6, "centre_eV": -5.63, "lower_mark_eV": -9.6, "upper_mark_eV": -3.0}, "O 2p": {"electrons_per_atom": 4.5, "centre_eV": -4.87, "lower_mark_eV": -8.6, "upper_mark_eV": -0.9}, "N 2p": {"electrons_per_atom": 3.3, "centre_eV": -5.11, "lower_mark_eV": -9.8, "upper_mark_eV": -0.8}, "S 3p": {"electrons_per_atom": 4.4, "centre_eV": -1.51, "lower_mark_eV": -5.1, "upper_mark_eV": -0.3}}, "shares_within_0.3_eV_of_the_valence_band_top_percent": {"N 2p": 43, "S 3p": 27, "C 2p": 14, "O 2p": 13, "H 1s": 2, "the rest": 1}, "shares_within_0.3_eV_of_the_conduction_band_bottom_percent": {"N 2p": 44, "C 2p": 38, "S 3p": 6, "O 2p": 5, "H 1s": 4, "the rest": 4}, "shares_of_the_highest_filled_state_percent": {"N 2p": 46, "S 3p": 27, "C 2p": 13, "O 2p": 11, "H 1s": 1, "the rest": 1}, "shares_of_the_lowest_empty_state_percent": {"N 2p": 44, "C 2p": 39, "O 2p": 6, "H 1s": 4, "S 3p": 3, "the rest": 4}}, "structure": {"cell": {"a": 5.437, "b": 8.379, "c": 9.514, "alpha": 79.09, "beta": 88.83, "gamma": 86.23}, "sites": [["C", "2i", 0.0236, 0.405, 0.16], ["C", "2i", 0.0459, 0.0404, 0.8062], ["C", "2i", 0.1059, 0.8271, 0.2857], ["C", "2i", 0.1896, 0.2287, 0.3785], ["C", "2i", 0.3215, 0.7495, 0.2254], ["C", "2i", 0.4915, 0.6285, 0.3178], ["H", "2i", 0.003, 0.311, 0.0962], ["H", "2i", 0.0602, 1.0134, 0.1012], ["H", "2i", 0.1045, 0.9454, 0.7465], ["H", "2i", 0.1318, 0.6436, 0.6297], ["H", "2i", 0.1307, 0.5046, 0.8621], ["H", "2i", 0.195, 0.4635, 0.1286], ["H", "2i", 0.2117, 0.0854, 0.8447], ["H", "2i", 0.2687, 0.0834, 0.5724], ["H", "2i", 0.3176, 0.3457, 0.7101], ["H", "2i", 0.4673, 0.5053, 0.2994], ["H", "2i", 0.4578, 0.6317, 0.4301], ["H", "2i", 0.4472, 0.2505, 0.0643], ["O", "2i", 0.4486, 0.2925, 0.9602], ["N", "2i", 0.0212, 0.3374, 0.3115], ["N", "2i", 0.0596, 0.7707, 0.4192], ["N", "2i", 0.1423, 0.1677, 0.5189], ["N", "2i", 0.3489, 0.7905, 0.0883], ["S", "2i", 0.4517, 0.165, 0.3014]], "relaxed_in": "r²SCAN+rVV10", "starting_structure": "a measured one from the Crystallography Open Database"}, "ground_state": {"method": "r²SCAN+rVV10", "program": "our DFT code", "energy_above_hull_meV_per_atom": 252, "magnetic_order": "none"}, "run_times": {"this_property": ["Our DFT code, r²SCAN+rVV10 single point with density of states (48 atoms, 45 k-points, 420-point k-mesh for the density of states): 60 s on 16 vCPUs (AMD EPYC)."]}}